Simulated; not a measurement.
{"formula": "BaTiO3", "space_group": "C222_1", "property": "point defect", "of": {"defect": "Ba vacancy", "site": ["Ba", "8c", 0.0146, 0.3343, 0.0966]}, "method": {"name": "HSE06 supercell at one k-point, with the atoms held where r²SCAN left them after a search in PBEsol, and corrected for its size", "program": "VASP 6.6.1, with our DFT code for the band gap and the permittivities, and pydefect 0.10.1 for the correction"}, "notes": ["Charges from +4 to −2 were calculated, in a supercell of 90 atoms whose images lie 9.9 Å apart. There, at one mean-value k-point, away from Γ, VASP relaxed 75 defect structures with PBEsol, and then, with r²SCAN, the best at each charge that the defect held. A relaxation stops, often at its first step in the second functional, once it is predicted to gain under 4 meV more in the first or 8 meV in the second, and that gain is counted. One that runs out of steps may have up to 50 meV left. The size correction (after Kumagai and Oba) uses a static permittivity taken as 29 to over 200 by axis. In our DFT code's perturbation theory with r²SCAN a polar vibration is too near zero in frequency to fix the permittivity, and that vibration is taken as real and very soft. Of two sites it is on the one that is lowest at a charge of −2, by 0.13 eV in PBEsol. Its other charges were started only there, and on another site its levels may differ.", "VASP then ran HSE06 on six of the defect's structures and on the perfect cell, with the atoms held. Those are the states that were stable in r²SCAN or might become so, and the hybrid hasn't tested any other charge. The valence-band top is the perfect cell's highest level, moved by r²SCAN's step from its k-point to the true top, and the gap of 3.6 eV is HSE06's by our DFT code.", "Only the nearest neighbours are listed, so longer bonds may be left out.", "In such a compound of Ti, HSE06's gap may be too wide as well as too narrow, and the levels' depths err with it.", "The remaining notes are on the crystal's structure and ground state.", "The crystal lies 6 meV per atom above another structure of this formula, a measured one (COD 9016624) in space group R3m.", "A real form can lie above another if it is made at high pressure or temperature. DFT can also misrank two forms, as r²SCAN puts rutile above anatase, and hcp Co above bcc.", "The gap in r²SCAN is typically 20 to 30% too narrow, by our tests."], "caution": "Some of these results are doubtful; see the notes after them.", "values": {"host_band_gap_eV": 3.6, "stable_charges": [3, 2, -2], "transition_levels": [{"charges": "+3/+2", "above_valence_band_eV": 1.08, "below_conduction_band_eV": 2.52}, {"charges": "+2/-2", "above_valence_band_eV": 1.19, "below_conduction_band_eV": 2.42}]}, "structure": {"cell": {"a": 5.764, "b": 9.914, "c": 13.987}, "sites": [["Ba", "4b", 0, 0.0009, 0.25], ["Ba", "8c", 0.0146, 0.3343, 0.0966], ["Ti", "4a", 0.0271, 0, 0], ["Ti", "8c", 0.0237, 0.3314, 0.8461], ["O", "4b", 0, 0.5208, 0.25], ["O", "8c", 0.0004, 0.1644, 0.9196], ["O", "8c", 0.2244, 0.2557, 0.7532], ["O", "8c", 0.2473, 0.0822, 0.0806], ["O", "8c", 0.2489, 0.0844, 0.4191]], "relaxed_in": "r²SCAN", "starting_structure": "a calculated one from the Materials Project"}, "ground_state": {"method": "r²SCAN", "program": "our DFT code", "energy_above_hull_meV_per_atom": 6, "magnetic_order": "none"}, "notes_on_the_results": {"notes": ["As the Fermi level rises through the gap, the defect's charge goes from +3 to +2, then −2. (+3/+2) lies 1.08 eV above the valence-band top and 2.52 eV below the conduction-band bottom. (+2/−2) lies 1.19 eV above the valence-band top and 2.42 eV below the conduction-band bottom. It takes more than one electron at once (negative U), and there the charge +1 lies 0.57 eV higher, 0 lies 0.43 eV higher and −1 lies 0.34 eV higher.", "Counting from the valence-band top, the study from r²SCAN's energies, in the same gap, has (+3/+2) at 0.97 eV; (+2/−2) at 1.06 eV.", "At a charge of −2, its 12 nearest O (at first 2.80 to 3.03 Å away) move about 0.05 Å outwards, and its 2 nearest Ti (at first 3.37 to 3.41 Å away) move about 0.1 Å inwards. At a charge of +2, one O atom nearby moves 1.9 Å towards the site, and then has 2 O at 1.48 Å. At a charge of +3, with one unpaired electron and 96% of the atoms' spin on three O, one O atom nearby moves 2.2 Å towards the site, and then has 2 O at 1.36 Å.", "At a charge of +3, HSE06 leaves a force of 1.5 eV/Å, net of any in the perfect cell, on an atom, so that state might gain up to some tenths of an eV by relaxing.", "At a charge of +4 at least one starting structure didn't settle, or rearranged the whole cell, and is left out. At a charge of 0 or above, the vacancy's holes can bond the anions around it in many ways. So further starting structures brought those anions together, or moved one towards the empty site. The most promising new structures, if any, were also relaxed in r²SCAN, and count where it finds them clearly lower. A still lower one isn't ruled out."], "on_the_method": {"known_error": "This sort of defect wasn't checked systematically, but donors' levels deeper than 0.1 eV were 0.3 eV from measured ones on average, and anion vacancies' 0.5 eV."}}, "run_times": {"this_property": ["Our DFT code, r²SCAN single point (30 atoms, 24 k-points): 22 s on 4 vCPUs (AMD EPYC).", "Our DFT code, HSE06 single point (30 atoms, 32 k-points): 3.1 min on 16 vCPUs (AMD EPYC).", "Our DFT code, r²SCAN single point with band energies (30 atoms, 75 k-points, bands at 4 k-points): 14 s on 16 vCPUs (AMD EPYC).", "Our DFT code, r²SCAN DFPT Γ-point phonons, permittivity and Born charges with their ground state (30 atoms, 48 k-points, further k-points of its own for the field's response): 2.5 min on 16 vCPUs (AMD EPYC).", "Our DFT code, r²SCAN DFPT Γ-point phonons with their ground state (30 atoms, 192 k-points): 8.7 min on 16 vCPUs (AMD EPYC).", "pydefect, finite-size charge corrections, 54 runs: 2 to 11 s each on 4 vCPUs, summing to 3.3 min.", "Its runs, timed or not, include those on the perfect crystal, and the semilocal search for the defect's structures."]}}